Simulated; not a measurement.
{"formula": "Sr7Sb3N2", "space_group": "I4/mmm", "property": "relaxed structure and formation energy", "method": {"name": "r²SCAN+rVV10", "program": "dft", "known_error": "On compounds with a large volume per atom in our tests, it missed measured formation enthalpies by 0.06 eV per atom and volumes by 1.7% on average. Its competing phases and elements may have used one too. Put on one zero, their energies agreed within 0.13 meV per atom in nine of ten, but about one magnetic run in fifty ended in another state."}, "notes": ["A learned potential took the relaxation's first steps, and DFT finished it. No distortion of lower symmetry was looked for, except any that an order of spins or orbitals brings, so the crystal may be unstable against one.", "The values with spin–orbit coupling rest on a further run, with no atom moved. All the others leave it out.", "The hull is built from a list of measured and predicted phases of these elements, in the same method. Most of those were relaxed by a learned potential and then loosely by DFT, which in a few left the potential's cell as it was.", "The states at the Fermi level are averaged over about 0.1 eV.", "A label such as Sr1 counts that element's sites, in the structure's order.", "The formation energy is relative to fcc Sr (ferromagnetic in r²SCAN+rVV10, unlike the real metal; the moments lower that metal by about 8 meV per Sr atom), rhombohedral Sb and N₂ molecules.", "Our list of phases has no other structure of this formula, so none was compared."], "values": {"formation_energy_eV_per_atom": -1.15, "energy_above_hull_meV_per_atom": 27, "cohesive_energy_eV_per_atom": 3.78, "band_gap_eV": 0.0, "states_at_fermi_level_per_eV_per_atom": 0.36, "unenhanced_sommerfeld_coefficient_mJ_per_K2_per_mol_of_atoms": 0.86, "density_g_per_cm3": 4.72, "volume_Å3_per_atom": 29.52, "magnetic_order": "none", "formation_energy_with_spin_orbit_eV_per_atom": -1.152, "band_gap_with_spin_orbit_eV": 0.0, "states_at_fermi_level_with_spin_orbit_per_eV_per_atom": 0.36, "dimensions_of_bonding": 3, "is_polar": false, "nearest_neighbours_Å": {"Sr–N": 2.55, "Sr–Sb": 3.36}, "neighbours": {"Sr1": "2 N at 2.62 Å (180° apart) and 4 Sb at 3.60 Å", "Sr2": "1 N at 2.76 Å and 5 Sb (1 at 3.36 and 4 at 3.63 Å)", "Sr3": "2 N at 2.55 Å (179° apart), 4 Sb (2 at 3.42 and 2 at 3.66 Å) and 8 Sr (4 at 3.60, 2 at 3.66 and 2 at 3.74 Å)", "Sb1": "12 Sr (4 at 3.60 and 8 at 3.66 Å) [cuboctahedron]", "Sb2": "9 Sr (1 at 3.36, 4 at 3.42 and 4 at 3.63 Å)", "N": "6 Sr (4 at 2.55, 1 at 2.62 and 1 at 2.76 Å) [NSr₆ octahedron]"}, "lowest_mixture_of_other_formulas": [{"formula": "Sr3SbN", "space_group": "Pm-3m", "share_of_atoms": 0.75, "formation_energy_eV_per_atom": -1.17, "structure_is_from": "the Materials Project"}, {"formula": "Sr5Sb4", "space_group": "Cmce", "share_of_atoms": 0.225, "formation_energy_eV_per_atom": -1.254, "structure_is_by_analogy": true}, {"formula": "SrN2", "space_group": "I4/mmm", "share_of_atoms": 0.025, "formation_energy_eV_per_atom": -0.73, "structure_is_from": "the Materials Project"}], "energy_above_that_mixture_meV_per_atom": 27}, "structure": {"cell": {"a": 5.096, "c": 27.284}, "sites": [["Sr", "2a", 0, 0, 0], ["Sr", "4e", 0, 0, 0.197], ["Sr", "8g", 0, 0.5, 0.0965], ["Sb", "2b", 0, 0, 0.5], ["Sb", "4e", 0, 0, 0.32], ["N", "4e", 0, 0, 0.0959]], "relaxed_in": "r²SCAN+rVV10", "before_relaxation": {"source": "a calculated one from the Alexandria database", "space_group": "I4/mmm", "cell": {"a": 5.152, "c": 27.491}, "sites": [["Sr", "2a", 0, 0, 0], ["Sr", "4e", 0, 0, 0.1968], ["Sr", "8g", 0, 0.5, 0.0967], ["Sb", "2b", 0, 0, 0.5], ["Sb", "4e", 0, 0, 0.3199], ["N", "4e", 0, 0, 0.0963]]}}, "notes_on_the_results": {"notes": ["The relaxed crystal is itself among the listed phases, one from Alexandria.", "Weak moments appear on a coarse mesh of k-points, but not on the finest."]}, "run_times": {"relaxation_and_ground_state": ["The learned potential PET-MAD, first guess at the structure, which DFT may not use (12 atoms): 17 s on 4 vCPUs (AMD EPYC).", "r²SCAN+rVV10 single point, 4 runs (12 atoms): from 11 s (100 k-points, light settings) to 20 s (100 k-points, spin-polarised, light settings) on 4 vCPUs (AMD EPYC), summing to 67 s.", "r²SCAN+rVV10 single point, 3 runs (12 atoms, 256 k-points): from 8 s to 20 s (spin-polarised) on 16 vCPUs (AMD EPYC), summing to 43 s.", "r²SCAN+rVV10 relaxation, 2 runs (12 atoms, 100 k-points, spin-polarised, 5 steps): 15 to 16 s each on 16 vCPUs (AMD EPYC).", "r²SCAN+rVV10 single point with band energies (12 atoms, 128 k-points, bands at 91 k-points): 12 s on 16 vCPUs (AMD EPYC).", "r²SCAN+rVV10 single point with density of states (12 atoms, 64 k-points, 512-point k-mesh for the density of states): 9 s on 16 vCPUs (AMD EPYC).", "r²SCAN+rVV10+SOC single point with density of states (12 atoms, 64 k-points, 512-point k-mesh for the density of states): 25 s on 16 vCPUs (AMD EPYC).", "Together these used 38 vCPU-minutes."]}}